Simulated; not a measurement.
{"formula": "EuYSi2O7", "space_group": "C2", "property": "magnetic ground state among collinear orders", "method": {"name": "r²SCAN", "program": "dft", "known_error": "On compounds whose moments are Eu's in our tests, it told rightly whether a magnet has a net moment or is an antiferromagnet in 40 of 65, gave a net moment to 25 of the 51 antiferromagnets, and gave moments to all 6 that have no magnetic order. Its competing phases and elements may have used any of our builds. Put on one zero, their energies agreed within 0.13 meV per atom in nine of ten, but about one magnetic run in fifty ended in another state."}, "notes": ["The moments are spins alone, and a site's is that within a sphere whose radius is about 0.4 of its atom's shortest bond.", "r²SCAN puts Eu's filled 4f levels too high, which narrows the gap of a compound of divalent Eu or closes it, and its volume can be 5% too small. It also binds trivalent Eu too weakly, by about 0.6 eV for each Eu atom beyond its usual error, in our test against measurement.", "Beside the open 4f shell of trivalent Ce, Eu or Yb, the gap in r²SCAN usually opens at the 4f levels, and was 4 to 8 times too narrow in our tests on five oxides."], "caution": "Some of these results are doubtful; see the notes after them.", "values": {"magnetic_order": "ferromagnetic", "kind_of_order_is_decided_in_this_method": false, "net_moment_μB_per_formula_unit": 6.0, "magnetisation_T": 0.48, "site_moments_μB": {"Eu": 5.94}, "list_of_orders": [{"order": "parallel spins", "energy_meV_per_magnetic_atom": 0}, {"order": "spins opposed in all of the Eu–Eu pairs at 4.72 Å and all at 5.74 Å", "energy_meV_per_magnetic_atom": 0.3}, {"order": "spins opposed in none of the Eu–Eu pairs at 4.72 Å and half at 5.74 Å", "energy_meV_per_magnetic_atom": 0.5}, {"order": "spins opposed in all of the Eu–Eu pairs at 4.72 Å and half at 5.74 Å", "energy_meV_per_magnetic_atom": 0.5}]}, "structure": {"cell": {"a": 6.958, "b": 9.121, "c": 4.717, "beta": 101.81}, "sites": [["Eu", "2a", 0, 0, 0], ["Y", "2a", 0, 0.6129, 0], ["Si", "4c", 0.2153, 0.3034, 0.4125], ["O", "2b", 0, 0.2898, 0.5], ["O", "4c", 0.1229, 0.8044, 0.286], ["O", "4c", 0.226, 0.4528, 0.2265], ["O", "4c", 0.242, 0.1588, 0.2204]], "relaxed_in": "r²SCAN", "starting_structure": "a calculated one from the Alexandria database"}, "ground_state": {"method": "r²SCAN", "program": "dft", "energy_above_hull_meV_per_atom": 10}, "notes_on_the_results": {"notes": ["By their coarse meshes of k-points, the list's energies can be several meV off.", "The lowest orders that were compared lie within 1 meV per magnetic atom of each other, so in this method the crystal would order only below about 10 K, if at all, unless other pairs of spins couple more strongly.", "Its Eu has a moment of about 6 μB, which marks it as trivalent, or nearly so. The real trivalent ion has no moment in its ground state, since its orbital moment, which is left out here, cancels its spin. r²SCAN also puts its one empty majority-spin 4f level at or just above the Fermi level, which closes any real gap or makes it far too narrow.", "The magnetic order is undecided, since the lowest states are too close to rank with confidence. One of them has opposed spins and no net moment, and the values are for another.", "This is the lowest state found from six collinear starts. The list's distances and energies, per Eu, are from rougher runs with fewer k-points, on the structure relaxed from parallel spins. With the full k-points, and relaxed only where that promised a gain, the best other state lies 0.3 meV per Eu higher. The gap depends on the order: in r²SCAN and on the same k-points, another state, with opposed spins and no net moment, has a gap that is 0.05 eV wider. In the rougher runs, an opposed order at +0.8 meV per Eu has a gap in r²SCAN that is 0.16 eV wider than parallel spins'. The list leaves out further states, from +0.7 up."]}}